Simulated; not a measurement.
{"property": "adsorption energy", "adsorbate": "WCl5", "adsorbate_name": "tungsten pentachloride", "adsorbate_formula": "Cl5W", "surface": "bare TiN(100)", "series": ["Adsorption of compounds of W on bare TiN(100), changing the ligands", "Adsorption of the compounds MCl5 on bare TiN(100), changing the central atom M", "Adsorption of WCl5 on the metals, nitrides and oxides that meet in selective deposition, changing the surface"], "definition": "The energy of the slab with one adsorbate, less those of the relaxed clean slab and the free adsorbate, so that a negative one means binding. It has no zero-point, thermal or spin–orbit term.", "method": "Plane-wave PAW DFT, with a dipole correction and Gaussian smearing of 0.2 eV, extrapolated to none. r²SCAN+rVV10 relaxed the slabs at a cutoff of 570 eV with a shifted 2×2 mesh, and their energies are single points with a Γ-centred 3×3 mesh. rev-vdW-DF2 and vdW-DF2 each relaxed the lowest structure and its references again, with no search of its own (so a looser form may be lower in it) and with the slab scaled to its own lattice, at 510 eV (570 for vdW-DF2). The free adsorbate is in a box, at Γ with 0.01 eV of smearing. The DFT code's cutoffs are the middle of a smooth edge, and its single points have its search for lower electronic states. Its runs with the adsorbate are spin-polarised, with a free moment.", "slab": "The slab was cut from the bulk crystal, with 4 atomic layers. The lowest 2 are held at the bulk's places. Its cell has 52 Ti and 52 N, and one adsorbate on one side, which is 0.86 per nm².", "search": "The learned potential PET-MAD with D3 and another learned potential proposed poses from 208 starts and 48 further moves. DFT took a few steps in 7 trials, and went on to relax 1. The search was for the whole molecule, and didn't look for its reactions, whose products may lie much lower. Starts were put in contact, so a barrier may lie between the gas and a structure here.", "known_errors": "Against 5 measured energies of small molecules on RuO₂, IrO₂ and TiN, r²SCAN+rVV10 failed our check. It missed them by 0.47 eV on average (41% of their mean), mostly binding too strongly. The other methods' errors in the energies were 31% in rev-vdW-DF2, 17% in vdW-DF2 and 36% in RPBE. None of those adsorbates had Cl or W. Against the RPA on its own structures, on Cu, Ru, Mo and TiN, r²SCAN+rVV10 bound molecules more strongly by 0.42 eV on average (44%, in 38 cases), and atoms and radicals by 0.45 eV (12%, in 17). rev-vdW-DF2 did so by 21% and 13%. In 70 random cases, two searches that were at least as thorough as this one differed by over 0.05 eV in five (by up to 1.2 eV, or about 50%), and in a sixth only one of them found a minimum with the molecule whole. So a lower structure is missed in a few per cent or more. In 25 cases, 1.3 to 2 times the area moved the energy by 0.02 eV on average (1%), and 0.19 at most. On ten metallic faces two more held layers moved CO's and O's energies by 0.06 eV on average (2%), and by 0.13 at most. ", "adsorption_energy_eV": {"r²SCAN+rVV10": -5.82, "rev-vdW-DF2": -5.18, "vdW-DF2": -4.46}, "agreement": "The 3 functionals agree on the sign. They span 1.36 eV, or 23% of r²SCAN+rVV10's value.", "log10_of_the_desorption_rate_per_s": {"about": "Only an estimate, which takes the binding energy for the barrier. Its prefactor of 1e16 per second is assumed, and could be off by two or three powers of ten. Each 0.1 eV of error in the energy is about another, and r²SCAN+rVV10 mostly binds too strongly, so the true rate is probably higher, and may lie outside the range. A reaction may come first.", "150 °C": {"r²SCAN+rVV10": -53, "range_over_the_functionals": [-53, -37]}, "300 °C": {"r²SCAN+rVV10": -35, "range_over_the_functionals": [-35, -23]}}, "in_r²SCAN+rVV10": {"geometry": {"about": "A bond here is a distance within 0.4 Å of the sum of two covalent radii, or 0.3 Å with H.", "binding": "4 of its Cl are each bonded to 1 Ti of the surface; its W is bonded to 1 N of the surface.", "bonds_to_the_surface": {"adsorbate Cl (which had bonds to 1 W) to surface Ti (which had 5 N among its neighbours)": {"ang": [2.42, 2.42, 2.42, 2.42], "bond_index_ICOBI": [0.45, 0.45, 0.45, 0.45]}, "adsorbate W (which had bonds to 5 Cl) to surface N (which had bonds to 5 Ti)": {"ang": [2.15], "bond_index_ICOBI": [0.54]}}, "height_of_its_lowest_W_over_the_outermost_N_and_Ti_ang": 2.27, "its_most_changed_bonds_free_and_adsorbed_ang": {"W–Cl": [[2.234, 2.426], [2.237, 2.426], [2.225, 2.361], [2.309, 2.426]]}, "largest_move_in_the_slab_but_for_H_ang": {"Ti": 0.19}, "shortest_distance_to_its_periodic_images_ang": 6.11}, "parts_of_the_energy_eV": {"straining_the_slab": 1.24, "straining_the_adsorbate": 2.31, "between_its_periodic_images_without_the_slab": 0.0, "joining_the_two_in_those_shapes": -9.37}, "rVV10's_term_within_the_whole_eV": -0.78, "bader_charges_e": {"net_on_the_adsorbate's_atoms": -1.29, "at_its_closest_bonds_before_and_after": {"adsorbate Cl (which had bonds to 1 W)": [-0.49, -0.62], "surface Ti (which had 5 N among its neighbours)": [1.84, 1.88], "adsorbate W (which had bonds to 5 Cl)": [2.25, 1.77], "surface N (which had bonds to 5 Ti)": [-1.78, -1.85]}}, "dipole_of_the_free_adsorbate_debye": 0.58, "work_function_clean_and_covered_eV": [2.78, 4.93], "d_band_centre_of_the_clean_site_from_the_fermi_level_eV": {"Ti": 0.83}, "moments_muB": {"free_adsorbate": 1.0, "clean_slab": 0.0, "slab_with_the_adsorbate": 0.82, "of_which_on_the_adsorbate_by_hirshfeld": 1.33, "largest_on_an_atom_of_the_slab": {"Ti": -0.09}}, "vibrations": {"about": "Harmonic and unscaled. The slab is fixed but for atoms bonded to the adsorbate (unless 6.5 or more times as heavy as their partner), so some modes are partly the slab's. The zero-point change is with all of it fixed. The adsorbed list has only modes with over 12% of their kinetic energy on the adsorbate, so it may lack the W–N stretching against the surface, in which mostly the slab's lighter atom moves. Modes against the surface are rough, and those under 100 cm⁻¹ aren't listed.", "free_per_cm": [420, 410, 390, 362, 335, 188, 169, 166, 143, 108], "adsorbed_per_cm": [349, 326, 326, 318, 318, 276, 269, 268, 265, 257, 200, 200, 197, 196, 139, 139, 137, 114, 114, 109], "change_of_zero_point_energy_on_adsorption_eV": 0.04}, "structure": {"about": "In Å, from the slab's nearest atom, with z along the outward normal.", "cell_ang": [[10.77, 0.0, 0.0], [0.0, 10.77, 0.0], [0.0, 0.0, 27.0]], "adsorbate": ["W 0.00 0.00 2.15", "Cl 2.37 0.47 2.38", "Cl 0.00 0.00 4.51", "Cl -2.37 -0.47 2.38", "Cl -0.47 2.37 2.38", "Cl 0.47 -2.37 2.38"], "nearest_atoms_of_the_slab": ["N 0.00 0.00 0.00", "Ti -0.42 2.12 -0.03", "Ti 0.42 -2.12 -0.03", "Ti 2.12 0.42 -0.03", "Ti -2.12 -0.42 -0.03", "N -4.17 -0.84 -0.13", "N 0.83 -4.17 -0.13", "N -0.84 4.17 -0.13", "N 4.17 0.83 -0.13", "N -1.67 -2.51 -0.12", "N 2.51 -1.67 -0.12", "N -2.51 1.67 -0.12", "N 1.67 2.51 -0.12", "Ti -1.25 -4.56 -0.22", "Ti -4.56 1.25 -0.22", "Ti 4.56 -1.25 -0.22", "Ti 1.25 4.56 -0.22", "Ti -3.74 -2.91 -0.22", "Ti -2.91 3.74 -0.22", "Ti 2.91 -3.74 -0.22", "Ti 3.74 2.91 -0.22"]}}, "as_the_other_functionals_relaxed_it": {"rev-vdW-DF2": {"lattice_longer_by_percent": 0.1, "binding": "Its W is bonded to 1 N of the surface; 4 of its Cl are each bonded to 1 Ti of the surface.", "bond_from_its_W_to_N_ang": 2.13}, "vdW-DF2": {"lattice_longer_by_percent": 2.5, "binding": "Its W is bonded to 1 N of the surface; 4 of its Cl are each bonded to 1 Ti of the surface.", "bond_from_its_W_to_N_ang": 2.18}}, "orbital_levels_from_the_vacuum_eV": {"about": "An empty level within 1.2 eV of the vacuum is left out.", "r²SCAN+rVV10": {"free_adsorbate": {"highest_filled": -5.87, "lowest_empty": -5.34}}}, "runs_below": "They are those on the slab with its adsorbate, and any that ran out of memory. The references' had like inputs, and are left out with their warnings. The first steps were stopped after six on purpose, which the DFT code can call a failure.", "run_times": ["relaxations with a learned potential, and not DFT (110 atoms): 26 s on one shared H100.", "search for poses with the learned potential PET-MAD-S 1.6.0 and D3 (110 atoms): 804 s on 16 vCPUs (AMD EPYC).", "run in the DFT code that needed more memory, 5 runs: 117 to 1,045 s each on 8 vCPUs (AMD EPYC, Intel Xeon).", "r²SCAN+rVV10 first steps from several poses in the DFT code, 2 runs (110 atoms): 823 to 1,112 s each on 16 vCPUs (AMD EPYC).", "r²SCAN+rVV10 forces at displaced structures, for vibrations, in the DFT code (110 atoms): 5,584 s on 16 vCPUs (AMD EPYC).", "run in the DFT code that needed more memory: 929 s on 16 vCPUs (AMD EPYC).", "r²SCAN+rVV10 single point (110 atoms): 611 s on 32 vCPUs (Intel Xeon).", "rev-vdW-DF2 relaxation (110 atoms): 238 s on 8 vCPUs (AMD EPYC).", "rev-vdW-DF2 single point (110 atoms): 259 s on 16 vCPUs (AMD EPYC).", "vdW-DF2 relaxation (110 atoms): 181 s on 16 vCPUs (AMD EPYC).", "vdW-DF2 single point (110 atoms): 294 s on 32 vCPUs (AMD EPYC)."]}